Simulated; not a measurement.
{"formula": "Mg2P2O7", "space_group": "P2_1/c", "property": "effective masses", "method": {"name": "r²SCAN without spin–orbit coupling or phonons, as the bare bands' conductivity masses, averaged over each edge's carriers at 300 K", "program": "The DFT code and BoltzTraP2 26.3.1", "known_error": "We have no test on bands as narrow as its holes', whose masses depend strongly on the functional, and whose real carriers often hop as small polarons, while in our tests the electrons' masses of 12 semiconductors were 8% off HSE06's."}, "notes": ["A carrier's mass is the harmonic mean over directions.", "The distance to the next band is the least at one k-point, among the states within 0.1 eV of the edge.", "Coordinates of k are in the reciprocal axes of the conventional cell.", "The remaining notes are on the crystal's structure and ground state.", "The gap in r²SCAN is typically 20 to 30% too narrow, by our tests."], "structure": {"cell": {"a": 6.954, "b": 8.29, "c": 9.07, "beta": 113.76}, "sites": [["Mg", "4e", 0.1967, 0.06, 0.3235], ["Mg", "4e", 0.2677, 0.0703, 0.8904], ["P", "4e", 0.0304, 0.7258, 0.9665], ["P", "4e", 0.4422, 0.732, 0.2589], ["O", "4e", 0.019, 0.0902, 0.6563], ["O", "4e", 0.0526, 0.6114, 0.3959], ["O", "4e", 0.124, 0.236, 0.4529], ["O", "4e", 0.2501, 0.6702, 0.0992], ["O", "4e", 0.3782, 0.2412, 0.2965], ["O", "4e", 0.3848, 0.6103, 0.811], ["O", "4e", 0.4774, 0.5974, 0.3816]], "relaxed_in": "r²SCAN", "starting_structure": "a calculated one from the Materials Project"}, "values": {"electron_mass_mₑ": 0.49, "electron_masses_by_direction_mₑ": {"at 19° from the normal to the bc plane": 0.47, "along b": 0.48, "at 19° from c": 0.5}, "electron_density_of_states_mass_mₑ": 0.48, "effective_density_of_conduction_states_at_300_K_per_cm3": 8.4e+18, "conduction_bottom_at": "Γ", "distance_to_the_next_conduction_band_eV": 2.08, "hole_mass_mₑ": 3.6, "hole_masses_by_direction_mₑ": {"along b": 2.3, "at 14° from c": 3.0, "at 14° from the normal to the bc plane": 17}, "hole_density_of_states_mass_mₑ": 4.3, "effective_density_of_valence_states_at_300_K_per_cm3": 2.2e+20, "valence_top_at": "zone-boundary point k = (0.5, 0, 0)", "distance_to_the_next_valence_band_eV": 0.03}, "ground_state": {"method": "r²SCAN", "program": "dft", "energy_above_hull_meV_per_atom": 0, "magnetic_order": "none"}, "run_times": {"this_property": ["r²SCAN single point with band energies, 5 runs (44 atoms, 24 k-points): from 23 s (bands at 42 k-points) to 67 s (bands at 320 k-points) on 16 vCPUs (AMD EPYC), summing to 4.0 min.", "BoltzTraP2, band interpolation and Boltzmann transport (44 atoms, 7 bands, 540 irreducible k-points): 5 s on 4 vCPUs (Intel Xeon).", "Together these used 64 vCPU-minutes."]}}